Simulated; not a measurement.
{"formula": "La2FeIr3As4", "space_group": "P-4m2", "property": "Mössbauer parameters", "of": {"nucleus": "193Ir"}, "method": {"name": "r²SCAN", "program": "dft", "known_error": "These runs use the DFT code's usual PAW data, as the ground state did."}, "notes": ["The hyperfine field rests on the calculated magnetic order, leaves out its orbital and dipolar parts, which can be as large, and isn't given as a value. It has hardly been tested at this nucleus, and may be several times off.", "Spin–orbit coupling is left out, which can move the gradients at and beside Ir. In our tests it moved some heavy elements' by next to nothing, and Bi's in Bi₂Se₃ by over half.", "The gradients are those of the magnetic state, whose order, uneven filling of the orbitals or slight distortion can give a site a gradient or an asymmetry that the structure's symmetry forbids.", "The remaining notes are on the crystal's structure and ground state.", "r²SCAN puts the magnetic metals Cr, Fe and Co too low in energy beside many of their compounds, so one that has been made can seem unstable, most of all where that element is among its competing phases.", "r²SCAN can give a metal moments that are too large, or that the real one lacks, and can choose the wrong order."], "structure": {"cell": {"a": 4.368, "c": 9.831}, "sites": [["La", "2g", 0, 0.5, 0.2566], ["Fe", "1a", 0, 0, 0], ["Ir", "1b", 0.5, 0.5, 0], ["Ir", "2g", 0, 0.5, 0.6151], ["As", "1c", 0.5, 0.5, 0.5], ["As", "1d", 0, 0, 0.5], ["As", "2g", 0, 0.5, 0.8705]], "relaxed_in": "r²SCAN", "starting_structure": "a calculated one from the Alexandria database"}, "values": {"sites": {"Ir1": {"isomer_shift_mm_per_s": -0.86, "quadrupole_splitting_mm_per_s": -0.42, "Vzz_1e21_V_per_m2": -2.73, "asymmetry": 0, "Vzz_axis": "along c", "contact_hyperfine_field_T": null}, "Ir2": {"isomer_shift_mm_per_s": 0.15, "quadrupole_splitting_mm_per_s": -0.96, "Vzz_1e21_V_per_m2": -6.08, "asymmetry": 0.38, "Vzz_axis": "along c (towards a neighbouring As)", "contact_hyperfine_field_T": null}}, "mean_isomer_shift_mm_per_s": -0.19}, "ground_state": {"method": "r²SCAN", "program": "dft", "energy_above_hull_meV_per_atom": 100, "magnetic_order": "antiferromagnetic"}, "notes_on_the_results": {"notes": ["The parameters are for atoms at rest. Velocities are for the γ ray of 73 keV. The splitting has the sign of eQVzz, for the ground level's tabulated quadrupole moment Q of +751 mb (Stone, IAEA, INDC(NDS)-0833, 2021). A site's number counts its element's sites in the structure's order.", "At Ir1 the calculation gives a contact hyperfine field of zero.", "At Ir2 the calculation gives a contact hyperfine field of zero.", "By Löwdin's projections in the DFT code, Ir1's d orbitals hold 8.18 electrons, and dxy + dx²−y² − (dxz + dyz)/2 − dz² is −0.14, with z along the axis of Vzz; Ir2's d orbitals hold 8.08 electrons, and dxy + dx²−y² − (dxz + dyz)/2 − dz² is −0.15, with z along the axis of Vzz. These counts move charge from anions to cations, so they compare only between sites with like neighbours, and to about 0.03 electron. A positive imbalance makes Vzz more positive, but uneven p orbitals, which aren't counted, often outweigh it.", "The isomer shift is against Ir metal, from the density at the nucleus by a straight line that is fitted to the measured shifts of 7 sites. So few sites make the known error itself unsure, and five of them are complex ions, which we calculated in salts of our own choice."]}, "run_times": {"this_property": ["r²SCAN single point with electric field gradients (20 atoms, 512 k-points, spin-polarised): 7.0 min on 16 vCPUs (Intel Xeon).", "r²SCAN single point with electric field gradients on a coarser k-mesh as a check (20 atoms, 243 k-points, spin-polarised): 8.5 min on 4 vCPUs (Intel Xeon).", "r²SCAN single point (20 atoms, 243 k-points, spin-polarised): 64 s on 16 vCPUs (AMD EPYC).", "Together these used 2.7 vCPU-hours."]}}